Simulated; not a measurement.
{"formula": "C14H12B2O4", "space_group": "P2_1/c", "property": "Bader charges", "method": {"name": "r²SCAN+rVV10, with Bader's analysis of the density", "program": "our DFT code", "known_error": "In our tests on over 100 crystals, our DFT code's and VASP's mean charges of an element differed by 0.01 e in the median, and by about 0.3 e at most, in perchlorates, where our DFT code's match a calculation with all the electrons."}, "notes": ["Sites are numbered by element in the order of the structure's list, and are given only where an element's atoms differ by 0.05 e or more.", "A Bader charge is not an oxidation state: in a salt it's usually smaller, and in an alloy it also counts how the atoms share the space.", "Our own script averages the atoms' charges, and gives any maximum of the density on a bond between two like atoms of a non-metal or metalloid to those atoms.", "The remaining notes are on the crystal's structure and ground state.", "In a crystal of molecules, the gap in r²SCAN+rVV10 was typically 35 to 45% narrower than by G₀W₀ in our tests."], "values": {"mean_charges_e": {"C": -0.14, "H": 0.26, "B": 2.3, "O": -1.45}, "charges_of_unlike_sites_e": {"C1": -0.2, "C2": -0.03, "C3": 0.08, "C4": -0.06, "C5": -0.03, "C6": -0.67, "C7": -0.05, "H1": 0.08, "H2": 0.05, "H3": 0.07, "H4": 0.64, "H5": 0.06, "H6": 0.64}, "mean_basin_volumes_Å3": {"C": 11.5, "H": 4.7, "B": 2.1, "O": 17.9}}, "structure": {"cell": {"a": 10.855, "b": 5.002, "c": 13.931, "beta": 126.52}, "sites": [["C", "4e", 0.0404, 0.0028, 0.0542], ["C", "4e", 0.1096, 0.6859, 0.7421], ["C", "4e", 0.1291, 0.0109, 0.1803], ["C", "4e", 0.1915, 0.6721, 0.865], ["C", "4e", 0.2339, 0.2189, 0.2454], ["C", "4e", 0.2935, 0.0382, 0.4308], ["C", "4e", 0.3132, 0.2313, 0.3681], ["H", "4e", 0.0287, 0.6536, 0.1925], ["H", "4e", 0.1725, 0.6743, 0.41], ["H", "4e", 0.2496, 0.1276, 0.6987], ["H", "4e", 0.3756, 0.6767, 0.603], ["H", "4e", 0.3916, 0.1037, 0.9161], ["H", "4e", 0.4921, 0.1879, 0.2076], ["B", "4e", 0.3775, 0.0655, 0.568], ["O", "4e", 0.395, 0.6461, 0.1384], ["O", "4e", 0.4311, 0.1893, 0.1199]], "relaxed_in": "r²SCAN+rVV10", "starting_structure": "a measured one from the Crystallography Open Database"}, "ground_state": {"method": "r²SCAN+rVV10", "program": "our DFT code", "energy_above_hull_meV_per_atom": 229, "magnetic_order": "none"}, "notes_on_the_results": {"notes": ["The basins leave out 3% of the cell, where the density is under 0.001 electrons per bohr³.", "The remaining notes are on the crystal's structure and ground state.", "Its volume ends 6% smaller than in the measured structure from which it began. The calculation leaves out thermal and zero-point expansion."]}, "run_times": {"this_property": ["Our DFT code, r²SCAN+rVV10 single point with Bader charges (64 atoms, 72 k-points): 81 s on 16 vCPUs (Intel Xeon)."]}}